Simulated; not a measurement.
{"material": "HfO2 with Sc on 6.25% of the cation sites and compensating vacancies on 1.56% of the O sites, as a (111) film at 0% biaxial strain", "series": ["Fluorite oxides with 2 Sc on cation sites and 1 anion vacancy, in a cell of 32 formula units, as a (111) film at 0% strain: the host changes", "HfO2 with 2 X on cation sites and 1 anion vacancy, in a cell of 32 formula units, as a (111) film at 0% strain: the element X changes", "HfO2 with 2n Sc on cation sites and n anion vacancies, in a cell of 32 formula units, as a (111) film at 0% strain: the number n changes", "HfO2 with 2 Sc on cation sites and 1 anion vacancy, in a cell of 32 formula units, as a (111) film: the strain changes"], "method": "Plane-wave PAW DFT in our DFT code, with static nuclei, in a neutral periodic cell of 32 formula units, Hf30Sc2O63. Structures were searched with the learned potential PET-MAD, which also proposed the steps, and relaxed on r²SCAN+rVV10's forces at the k-point (¼, ¼, ¼). Values in r²SCAN, PBEsol and LDA are each relaxed again in that functional, on its own lattice, and HSE06's are single points on the r²SCAN+rVV10 structures. Energies, gaps and charges are taken on four k-points that include Γ, after a search for lower electronic states, which also tries spin in the main method, and in the others if the gap is narrow. A gap is between the last filled and the first empty level there, a defect's included. The smooth cutoff is centred at 570 eV, or 510 eV in HSE06. The film is a bulk cell with no surfaces, whose plane is held at this strain from the same composition's stress-free polar phase (positive is tensile). It can stretch and shear out of that plane. The polar phase's long axis is a, its polar and spacer layers alternate along b, and its polar axis is c. Space groups are those of the pure oxides. The starting state was tested for a plateau by relaxing its atoms further, towards 0.001 eV/Å, and then its cell if they moved, and any fall of over 0.5 meV per formula unit was kept. The reversed states and any minimum on a route weren't tested so. The cations are in one fixed quasi-random arrangement. Coordinations are Hoppe's effective ones, with their weighted bond lengths. The dopants' and vacancies' sites aren't searched again in the reversed state, so it can differ in energy. Uniform reversal is a climbing elastic band on which the rows of anions along c are held in step, as is the ions' net shift along a and b. The atoms are otherwise free. A barrier is its top over the starting state. That top wasn't tested for a second unstable direction, so a lower way may lie beside it. The polarisation is half the charge that a reversal moves along c, by Berry phases. Those phases, and the images' and the reversed state's energies, are at (¼, ¼, ¼). The steepest slope is the field along c at which the band's own path would run downhill throughout. Nothing is relaxed in a field, so it only estimates the intrinsic coercive field. Real films switch by nuclei and moving walls, at lower fields. The free path holds no atoms, and its barrier depends on the cell's size. It was searched with PET-MAD, on which its way between the saddles rests. The other methods have only the saddle that is highest in the main one.", "known_errors": ["The checks against measurements give mean differences, for r²SCAN+rVV10 unless another method is named. Our marks were set beforehand. A value's is in brackets, and changes between compositions or stresses have to be within 50% of their size, with 80% going the right way.", "The polarisation by the tetragonal route, against spontaneous ones inferred from Y-doped HfO2 films: 12% off on 3 values (mark 20%). This met our marks.", "That polarisation, against √3 times the remanent one of (111) HfO2 films with Ce, Y or Zr: 2.1 times as large on 5 values (mark 20%); the changes are 46% off; 2 of 2 go the right way. This missed our marks. A remanent value counts only the part of a film that is polar and switches.", "The steepest slope of a uniform reversal's energy against its polarisation, on the route where it's least, against the coercive fields along c of (111) HfO2 films with Ce, Y or Zr: 7.7 times as large on 5 values (mark 50%). This missed our marks. Films switch by nuclei and moving walls.", "Barriers have no measured values. Other dopants weren't checked, nor the effects of vacancies or strain.", "VASP's r²SCAN+rVV10 differs by 4% on 22 barriers (of 74 meV per formula unit on average).", "In undoped crystals, on 24 barriers (of 106 meV per formula unit on average), the differences from the RPA are 5% for r²SCAN+rVV10, 7% for r²SCAN, 5% for PBEsol, 9% for LDA and 12% for HSE06.", "The free path is searched twice, the second time harder, and the lower sound one is kept. ", "Our DFT code warns that the Berry phases' mesh is coarse, but 2×2×4 k-points changed 15 polarisations by 0.3% at most.", "Another quasi-random arrangement of the dopants changed 48 uniform barriers by 11% on average, and 37 meV per formula unit at most."], "starting_state": {"r²SCAN+rVV10": {"a_b_c_A": [5.221, 5.015, 5.063], "volume_per_cation_site_A3": 33.14, "by_element": {"Sc": {"coordination": 6.2, "bond_A": 2.136, "bader_charge_e": 2.12}, "Hf": {"coordination": 6.7, "bond_A": 2.128, "bader_charge_e": 2.73}, "O": {"coordination": 3.4, "bond_A": 2.128, "bader_charge_e": -1.37}}, "mean_anion_shifts_from_fluorite_A": {"tetragonal_along_a": 0.339, "polar_along_c": 0.272, "antipolar_along_c": 0.273}, "mean_stress_in_the_plane_GPa": 0.1}, "gap_eV": {"r²SCAN+rVV10": 3.9, "HSE06": 5.06}}, "uniform_reversal": {"by the tetragonal structure": {"motion": "The threefold oxygens go back through their fluorite sites, and the same layers end polar.", "barrier_meV_per_formula_unit": {"r²SCAN+rVV10": 67.5, "r²SCAN": 68.1, "PBEsol": 63.4, "LDA": 60.7}, "polarisation_uC_per_cm2": {"r²SCAN+rVV10": 50.3, "r²SCAN": 48.7, "PBEsol": 50.8, "LDA": 52.9}, "steepest_slope_as_a_field_there_and_back_MV_per_cm": {"r²SCAN+rVV10": [16.3, 15.5], "r²SCAN": [16.1, 15.0], "PBEsol": [15.7, 14.7], "LDA": [15.4, 14.7]}, "reversed_state's_energy_meV_per_formula_unit": {"r²SCAN+rVV10": 5.8, "r²SCAN": 5.9, "PBEsol": 5.3, "LDA": 5.2}, "r²SCAN+rVV10": {"band": "It began as a straight one by the undistorted tetragonal structure, since a band by way of the relaxed tetragonal minimum was higher.", "polarisation_normal_to_the_film_uC_per_cm2": 29.3, "anions'_mean_travel_against_the_cations_A": 0.543, "effective_charge_of_an_anion_over_that_travel_e": -1.95, "images": {"charge_switched_uC_per_cm2": [0.0, 6.1, 12.3, 19.2, 26.2, 32.7, 47.1, 60.5, 68.8, 79.3, 87.9, 94.5, 100.7], "energy_meV_per_formula_unit": [0.0, 8.3, 27.9, 49.2, 62.3, 65.4, 61.1, 64.5, 67.5, 57.5, 33.8, 14.0, 5.8], "largest_force_left_eV_per_A": 0.04}}, "top": {"r²SCAN+rVV10": {"a_b_c_A": [5.191, 5.05, 5.047], "angles_deg": [89.7, 90.5, 90.0], "volume_per_cation_site_A3": 33.07, "by_element": {"Sc": {"coordination": 6.1, "bond_A": 2.13, "bader_charge_e": 2.12}, "Hf": {"coordination": 6.4, "bond_A": 2.127, "bader_charge_e": 2.73}, "O": {"coordination": 3.3, "bond_A": 2.127, "bader_charge_e": -1.37}}, "mean_anion_shifts_from_fluorite_A": {"tetragonal_along_a": 0.273, "polar_along_c": -0.091, "antipolar_along_c": -0.066}, "mean_stress_in_the_plane_GPa": 0.0}, "gap_eV": {"r²SCAN+rVV10": 4.52, "HSE06": 5.68}}}, "with the layers changing roles": {"motion": "The spacer layers turn polar as the polar ones turn into spacers. Halfway is the Pbcn structure, or the tetragonal one where the antipolar shift vanishes.", "barrier_meV_per_formula_unit": {"r²SCAN+rVV10": 69.9, "r²SCAN": 69.5, "PBEsol": 65.3, "HSE06": 66.5}, "polarisation_uC_per_cm2": {"r²SCAN+rVV10": 50.8, "r²SCAN": 48.8, "PBEsol": 50.8, "LDA": 53.0}, "steepest_slope_as_a_field_there_and_back_MV_per_cm": {"r²SCAN+rVV10": [16.0, 14.9], "r²SCAN": [15.9, 14.7], "PBEsol": [15.2, 13.9], "LDA": [15.7, 14.3]}, "reversed_state's_energy_meV_per_formula_unit": {"r²SCAN+rVV10": 11.8, "r²SCAN": 11.8, "PBEsol": 12.8, "LDA": 13.9}, "antipolar_shift_near_halfway_A": {"r²SCAN+rVV10": 0.02, "r²SCAN": 0.01, "PBEsol": 0.01, "LDA": 0.01}, "r²SCAN+rVV10": {"polarisation_normal_to_the_film_uC_per_cm2": 29.5, "anions'_mean_travel_against_the_cations_A": 0.548, "effective_charge_of_an_anion_over_that_travel_e": -1.95, "images": {"charge_switched_uC_per_cm2": [0.0, -0.6, 2.7, 5.9, 11.5, 19.9, 32.9, 54.9, 69.7, 81.5, 89.3, 96.3, 101.5], "energy_meV_per_formula_unit": [0.0, 0.1, 2.0, 7.8, 24.9, 50.7, 65.2, 62.4, 69.9, 58.0, 35.9, 17.0, 11.8], "largest_force_left_eV_per_A": 0.03}}, "top": {"r²SCAN+rVV10": {"a_b_c_A": [5.184, 5.051, 5.043], "angles_deg": [89.8, 90.6, 90.1], "volume_per_cation_site_A3": 33.01, "by_element": {"Sc": {"coordination": 6.0, "bond_A": 2.126, "bader_charge_e": 2.12}, "Hf": {"coordination": 6.4, "bond_A": 2.125, "bader_charge_e": 2.73}, "O": {"coordination": 3.3, "bond_A": 2.126, "bader_charge_e": -1.37}}, "mean_anion_shifts_from_fluorite_A": {"tetragonal_along_a": 0.274, "polar_along_c": -0.095, "antipolar_along_c": 0.078}, "mean_stress_in_the_plane_GPa": -1.0}, "gap_eV": {"r²SCAN+rVV10": 4.52, "HSE06": 5.67}}}, "across the cation planes": {"motion": "The threefold oxygens go on through a plane of cations, by the Pbcm structure. That moves charge the opposite way to the other two routes.", "barrier_meV_per_formula_unit": {"r²SCAN+rVV10": 168.4, "r²SCAN": 178.6, "PBEsol": 167.6, "LDA": 167.5, "HSE06": 193.3}, "polarisation_uC_per_cm2": {"r²SCAN+rVV10": 67.5, "r²SCAN": 68.5, "PBEsol": 67.2, "LDA": 67.0}, "steepest_slope_as_a_field_there_and_back_MV_per_cm": {"r²SCAN+rVV10": [18.8, 18.1], "r²SCAN": [19.2, 19.0], "PBEsol": [18.9, 18.4], "LDA": [19.8, 19.2]}, "reversed_state's_energy_meV_per_formula_unit": {"r²SCAN+rVV10": 1.8, "r²SCAN": 1.8, "PBEsol": 1.7, "LDA": 1.7}, "r²SCAN+rVV10": {"polarisation_normal_to_the_film_uC_per_cm2": 39.3, "anions'_mean_travel_against_the_cations_A": 0.7, "effective_charge_of_an_anion_over_that_travel_e": -2.03, "images": {"charge_switched_uC_per_cm2": [0.0, 7.1, 17.2, 30.7, 47.9, 67.5, 86.7, 103.9, 117.8, 128.0, 135.1], "energy_meV_per_formula_unit": [0.0, 9.3, 43.2, 94.6, 145.1, 168.3, 146.0, 94.5, 42.5, 10.7, 1.8], "largest_force_left_eV_per_A": 0.03}}, "top": {"r²SCAN+rVV10": {"a_b_c_A": [5.256, 4.974, 4.993], "angles_deg": [91.2, 90.3, 90.1], "volume_per_cation_site_A3": 32.63, "by_element": {"Sc": {"coordination": 5.4, "bond_A": 2.085, "bader_charge_e": 2.1}, "Hf": {"coordination": 6.1, "bond_A": 2.112, "bader_charge_e": 2.72}, "O": {"coordination": 3.1, "bond_A": 2.099, "bader_charge_e": -1.36}}, "mean_anion_shifts_from_fluorite_A": {"tetragonal_along_a": 0.347, "polar_along_c": 0.614, "antipolar_along_c": 0.614}, "mean_stress_in_the_plane_GPa": 1.1}, "gap_eV": {"r²SCAN+rVV10": 3.83, "HSE06": 4.91}}}}, "easiest_uniform_route": {"r²SCAN+rVV10": "by the tetragonal structure", "r²SCAN": "by the tetragonal structure or with the layers changing roles (within 2 meV)", "PBEsol": "by the tetragonal structure or with the layers changing roles (within 2 meV)", "LDA": "by the tetragonal structure", "HSE06": "by the tetragonal structure"}, "lowest_free_path_found": {"search": "PET-MAD relaxed 14 paths, towards 3 reversed states. The one that was kept, by its r²SCAN+rVV10 top, began as the route across the cation planes, taken by single rows of oxygen. It has 10 high summits in PET-MAD, of which r²SCAN+rVV10 refined 1.", "barrier_meV_per_formula_unit": {"r²SCAN+rVV10": 44.1, "r²SCAN": 42.6, "PBEsol": 39.7, "LDA": 42.8, "HSE06": 40.2}, "PET-MAD": {"deepest_well_on_the_way_under_both_polar_states_meV_per_formula_unit": 17}, "r²SCAN+rVV10": {"barrier_eV_per_cell": 1.41, "barrier_over_the_lowest_uniform_one": 0.65, "rows_of_oxygen_at_the_top": {"under a fifth of the way": 7, "on their way": 1, "over four fifths of the way": 0}}, "top": {"r²SCAN+rVV10": {"a_b_c_A": [5.184, 5.052, 5.118], "angles_deg": [88.9, 89.8, 90.1], "volume_per_cation_site_A3": 33.51, "by_element": {"Sc": {"coordination": 6.2, "bond_A": 2.135, "bader_charge_e": 2.12}, "Hf": {"coordination": 6.7, "bond_A": 2.131, "bader_charge_e": 2.73}, "O": {"coordination": 3.4, "bond_A": 2.13, "bader_charge_e": -1.36}}, "mean_anion_shifts_from_fluorite_A": {"tetragonal_along_a": 0.311, "polar_along_c": 0.386, "antipolar_along_c": 0.385}, "mean_stress_in_the_plane_GPa": 2.7}, "gap_eV": {"r²SCAN+rVV10": 3.98, "HSE06": 5.13}}}, "changes": {"from": "HfO2 with Sc on 6.25% of the cation sites and compensating vacancies on 1.56% of the O sites, stress-free", "the barrier to uniform reversal by the tetragonal structure, in meV per formula unit": {"r²SCAN+rVV10": 1.0, "r²SCAN": 0.7, "PBEsol": 1.0, "LDA": 1.4, "HSE06": 1.0, "methods_agree_on_the_sign": "too close to tell"}, "the barrier to uniform reversal with the layers changing roles, in meV per formula unit": "Not compared, as the two cases' bands pass by different structures halfway.", "the barrier to uniform reversal across the cation planes, in meV per formula unit": {"r²SCAN+rVV10": 2.1, "r²SCAN": 1.1, "PBEsol": 1.6, "LDA": 4.9, "HSE06": -0.5, "methods_agree_on_the_sign": "too close to tell"}, "the barrier on the lowest free path found, in meV per formula unit": {"r²SCAN+rVV10": -9.3, "r²SCAN": -15.3, "PBEsol": -12.4, "LDA": -8.1, "methods_agree_on_the_sign": "yes"}, "the polarisation that reverses by the tetragonal structure, in μC/cm²": {"r²SCAN+rVV10": 0.0, "r²SCAN": 0.0, "PBEsol": 0.1, "LDA": -0.1, "methods_agree_on_the_sign": "too close to tell"}, "the polarisation that reverses across the cation planes, in μC/cm²": {"r²SCAN+rVV10": 0.0, "r²SCAN": 0.0, "PBEsol": 0.0, "LDA": 0.0, "methods_agree_on_the_sign": "too close to tell"}}, "r²SCAN+rVV10_structure_at_the_top_by_the_tetragonal_structure": {"cell_A": [[10.381, 0.062, -0.018], [-0.067, 10.099, -0.018], [-0.067, 0.062, 10.093]], "fractional_positions": {"Sc": "0.9899 0.0044 0.0300; 0.2463 0.5156 0.2873", "Hf": "0.9974 0.0038 0.5237; 0.0078 0.2506 0.2701; 0.0008 0.2508 0.7764; 0.9974 0.5044 0.0295; 0.9974 0.5000 0.5202; 0.0066 0.7540 0.2679; 0.0062 0.7496 0.7784; 0.2555 0.0032 0.2737; 0.2531 0.9938 0.7689; 0.2330 0.2303 0.0092; 0.2400 0.2486 0.5237; 0.2543 0.5023 0.7768; 0.2457 0.7458 0.0272; 0.2426 0.7452 0.5254; 0.4952 0.0048 0.0215; 0.4952 0.0035 0.5264; 0.5093 0.2432 0.2800; 0.4983 0.2530 0.7745; 0.5090 0.5119 0.0134; 0.4931 0.5005 0.5183; 0.5051 0.7460 0.2730; 0.5034 0.7525 0.7676; 0.7589 0.0026 0.2766; 0.7607 0.0029 0.7727; 0.7402 0.2477 0.0250; 0.7460 0.2455 0.5272; 0.7555 0.5027 0.2759; 0.7613 0.5074 0.7739; 0.7467 0.7553 0.0233; 0.7483 0.7459 0.5240", "O": "0.1418 0.1185 0.1479; 0.1040 0.1240 0.3948; 0.1473 0.1158 0.6433; 0.1026 0.1173 0.8960; 0.1126 0.3680 0.1332; 0.1512 0.3743 0.3928; 0.0896 0.3623 0.6338; 0.1540 0.3611 0.8780; 0.1439 0.6227 0.1489; 0.1024 0.6280 0.4003; 0.1487 0.6160 0.6483; 0.1055 0.6139 0.8981; 0.0980 0.8665 0.1317; 0.1608 0.8717 0.3869; 0.0951 0.8655 0.6351; 0.1630 0.8543 0.8780; 0.3901 0.1514 0.1404; 0.3548 0.1347 0.3976; 0.3968 0.1287 0.6486; 0.3497 0.1216 0.8928; 0.4039 0.3902 0.3651; 0.3430 0.3809 0.6380; 0.3967 0.3751 0.9087; 0.3957 0.6129 0.1464; 0.3558 0.6404 0.3991; 0.3984 0.6260 0.6470; 0.3578 0.6291 0.8957; 0.3448 0.8877 0.1320; 0.4144 0.8925 0.3769; 0.3483 0.8795 0.6328; 0.4097 0.8838 0.8820; 0.6427 0.1168 0.1473; 0.6077 0.1122 0.3978; 0.6461 0.1189 0.6481; 0.5978 0.1321 0.8996; 0.5783 0.3653 0.1336; 0.6573 0.3609 0.3828; 0.5883 0.3622 0.6307; 0.6517 0.3808 0.8874; 0.6499 0.6196 0.1437; 0.6032 0.6134 0.3939; 0.6479 0.6173 0.6445; 0.6091 0.6328 0.8937; 0.5898 0.8622 0.1296; 0.6625 0.8565 0.3772; 0.5969 0.8650 0.6311; 0.6561 0.8795 0.8878; 0.8903 0.1383 0.1481; 0.8549 0.1319 0.3992; 0.8982 0.1314 0.6460; 0.8473 0.1411 0.8929; 0.8426 0.3884 0.1309; 0.9061 0.3858 0.3797; 0.8414 0.3852 0.6341; 0.9084 0.3915 0.8835; 0.8973 0.6328 0.1467; 0.8528 0.6305 0.3962; 0.9003 0.6314 0.6458; 0.8563 0.6373 0.8966; 0.8447 0.8853 0.1367; 0.9114 0.8879 0.3815; 0.8447 0.8870 0.6294; 0.9082 0.8891 0.8805"}}, "run_times": ["tighter r²SCAN+rVV10 relaxations of the phases in our DFT code, 6 runs (95 atoms): 59 to 164 s each on 8 vCPUs (AMD EPYC 9755, Intel Xeon).", "one route's r²SCAN+rVV10 relaxations and elastic bands in our DFT code, with starts and steps from PET-MAD, 4 runs (95 atoms): 673 to 2,090 s each on 8 vCPUs (AMD EPYC 9755).", "a search for paths with PET-MAD, and its r²SCAN+rVV10 saddles in our DFT code, 2 runs (95 atoms): 1,216 to 1,664 s each on 16 vCPUs (AMD EPYC 9755).", "r²SCAN+rVV10 single points in our DFT code, with a search for lower electronic states and Bader charges (95 atoms): 1,559 s on 8 vCPUs (AMD EPYC).", "the phases, bands and saddle relaxed again in r²SCAN, in our DFT code, with steps from PET-MAD (95 atoms): 2,400 s on 8 vCPUs (AMD EPYC 9755).", "tighter r²SCAN relaxations of the phases in our DFT code (95 atoms): 283 s on 8 vCPUs (AMD EPYC 9755).", "r²SCAN single points in our DFT code, with a search for lower electronic states (95 atoms): 913 s on 8 vCPUs (AMD EPYC 9755).", "the phases, bands and saddle relaxed again in PBEsol, in our DFT code, with steps from PET-MAD (95 atoms): 1,986 s on 8 vCPUs (AMD EPYC 9755).", "tighter PBEsol relaxations of the phases in our DFT code (95 atoms): 265 s on 8 vCPUs (AMD EPYC 9755).", "PBEsol single points in our DFT code, with a search for lower electronic states (95 atoms): 319 s on 8 vCPUs (AMD EPYC 9755).", "the phases, bands and saddle relaxed again in LDA, in our DFT code, with steps from PET-MAD (95 atoms): 2,214 s on 8 vCPUs (AMD EPYC 9755).", "tighter LDA relaxations of the phases in our DFT code (95 atoms): 202 s on 8 vCPUs (AMD EPYC 9755).", "LDA single points in our DFT code, with a search for lower electronic states (95 atoms): 261 s on 8 vCPUs (AMD EPYC 9755).", "HSE06 single points in our DFT code, with a search for lower electronic states (95 atoms): 78 s on one H100.", "r²SCAN+rVV10 single points in our DFT code, with a search for lower electronic states and Berry phases (95 atoms): 2,552 s on 8 vCPUs (AMD EPYC 9755).", "r²SCAN single points in our DFT code, with a search for lower electronic states and Berry phases (95 atoms): 2,655 s on 8 vCPUs (AMD EPYC 9755).", "PBEsol single points in our DFT code, with a search for lower electronic states and Berry phases (95 atoms): 797 s on 8 vCPUs (AMD EPYC 9755).", "LDA single points in our DFT code, with a search for lower electronic states and Berry phases (95 atoms): 765 s on 8 vCPUs (AMD EPYC 9755)."]}